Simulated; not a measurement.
{"formula": "C12H11N5O6S", "space_group": "P-1", "property": "relaxed structure and formation energy", "method": {"name": "r²SCAN+rVV10", "program": "dft", "known_error": "On molecular and organic crystals with hydrogen in our tests, none with a Hubbard U, it put 14 formation energies 0.1 eV per atom below their measured enthalpies, and made volumes 5% too small, on average. Its competing phases and elements may have used any of our builds. Put on one zero, their energies agreed within 0.13 meV per atom in nine of ten, but about one magnetic run in fifty ended in another state."}, "notes": ["The hull is built from a list of measured and predicted phases of these elements, in the same method. Most of those were relaxed by a learned potential and then loosely by DFT, which in a few left the potential's cell as it was.", "The formation energy leaves out zero-point energy, which matters with so much hydrogen, and in our tests those of compounds rich in N–H bonds lay 0.06 to 0.19 eV per atom below their measured enthalpies.", "The cohesive energy is relative to free atoms, and not to free molecules.", "An organic compound can lie far above the hull and still keep, since its bonds change only over high barriers.", "The groups are judged by their atoms' distances, and leave out bonds to metals.", "A label such as C1 counts that element's sites, in the structure's order.", "The formation energy is relative to graphite, H₂ molecules, O₂ molecules, N₂ molecules and orthorhombic S₈.", "Our list of phases has no other structure of this formula, so none was compared.", "In a crystal of molecules, the gap in r²SCAN+rVV10 was typically 35 to 45% narrower than by G₀W₀ in our tests."], "values": {"formation_energy_eV_per_atom": -0.249, "energy_above_hull_meV_per_atom": 326, "cohesive_energy_eV_per_atom": 4.89, "band_gap_eV": 2.28, "gap_is_direct": false, "least_direct_gap_eV": 2.34, "density_g_per_cm3": 1.75, "volume_Å3_per_atom": 9.58, "magnetic_order": "none", "covalent_groups_of_non_metals_per_formula_unit": {"C12H11N5O6S": 1}, "dimensions_of_bonding": 0, "is_polar": false, "nearest_neighbours_Å": {"H–N": 1.03, "C–H": 1.08, "C–O": 1.22, "O–N": 1.22, "C–N": 1.33, "C–C": 1.38, "O–S": 1.43}, "neighbours": {"C1": "1 O at 1.22 Å and 2 N at 1.38 and 1.39 Å", "C2, C5, C6, C7 and C12": "1 H at 1.08 Å and 2 C at 1.38 to 1.40 Å (C–C–C 115 to 121°)", "C3": "2 C at 1.39 and 1.40 Å and 1 N at 1.46 Å", "C4": "2 C at 1.39 and 1.40 Å (118° apart) and 1 S at 1.79 Å", "C8": "3 H (1 at 1.08 and 2 at 1.09 Å) and 1 O at 1.44 Å", "C9": "1 O at 1.33 Å, 1 N at 1.33 Å and 1 C at 1.40 Å", "C10": "3 N (1 at 1.33, 1 at 1.34 and 1 at 1.38 Å)", "C11": "1 H at 1.08 Å, 1 N at 1.33 Å and 1 C at 1.38 Å (N–C–C 124°)", "H1 and H7": "1 N at 1.03 to 1.04 Å, facing 1 N at 1.79 to 1.80 Å (N–H···N 137 to 177°)", "H2, H3, H4, H5, H6, H8, H9, H10 and H11": "1 C at 1.08 to 1.09 Å", "O1": "1 C at 1.22 Å", "O2 and O4": "1 N at 1.22 to 1.23 Å", "O3": "2 C at 1.33 and 1.44 Å (118° apart)", "O5 and O6": "1 S at 1.43 Å", "N1": "1 H at 1.03 Å, 1 C at 1.39 Å and 1 S at 1.65 Å (C–N–S 121°)", "N2": "2 O at 1.22 and 1.23 Å (124° apart) and 1 C at 1.46 Å", "N3 and N5": "2 C at 1.33 to 1.34 Å (116 to 117° apart)", "N4": "1 H at 1.04 Å and 2 C at 1.38 Å (C–N–C 131°)", "S": "2 O at 1.43 Å (119° apart), 1 N at 1.65 Å and 1 C at 1.79 Å"}, "lowest_mixture_of_other_formulas": [{"formula": "(NH4)2SO4", "space_group": "Pna2_1", "share_of_atoms": 0.429, "formation_energy_eV_per_atom": -0.92, "structure_is_from": "the Materials Project"}, {"formula": "C", "share_of_atoms": 0.314}, {"formula": "NH4HCO3", "space_group": "Pccn", "share_of_atoms": 0.143, "formation_energy_eV_per_atom": -0.965, "structure_is_from": "the Materials Project"}, {"formula": "N2", "space_group": "P4_2/mnm", "share_of_atoms": 0.057, "formation_energy_eV_per_atom": -0.047, "structure_is_from": "the Materials Project"}, {"formula": "C3H3O3N3", "space_group": "C2/c", "share_of_atoms": 0.057, "formation_energy_eV_per_atom": -0.711, "structure_is_from": "the Materials Project"}], "energy_above_that_mixture_meV_per_atom": 326}, "structure": {"cell": {"a": 5.336, "b": 11.292, "c": 11.731, "alpha": 79.46, "beta": 79.95, "gamma": 77.11}, "sites": [["C", "2i", -0.0076, 0.4403, 0.1624], ["C", "2i", 0.0508, 0.6364, 0.4266], ["C", "2i", 0.0626, 0.1807, 0.4333], ["C", "2i", 0.1348, 0.7171, 0.5909], ["C", "2i", 0.1446, 0.2619, 0.5957], ["C", "2i", 0.1886, 0.6268, 0.5191], ["C", "2i", 0.1991, 0.1697, 0.5264], ["C", "2i", 0.2877, -0.0066, 0.864], ["C", "2i", 0.3179, 0.1733, 0.9342], ["C", "2i", 0.3208, 0.3457, 0.0078], ["C", "2i", 0.3503, 0.7139, 0.1331], ["C", "2i", 0.4537, 0.8133, 0.1418], ["H", "2i", 0.0561, 0.7235, 0.8735], ["H", "2i", 0.0956, 0.5642, 0.3728], ["H", "2i", 0.1655, 0.9257, 0.8915], ["H", "2i", 0.2565, 0.2554, 0.6662], ["H", "2i", 0.1718, 0.6961, 0.187], ["H", "2i", 0.2675, 0.0361, 0.7739], ["H", "2i", 0.3087, 0.5046, 0.0723], ["H", "2i", 0.3376, 0.5471, 0.5387], ["H", "2i", 0.3518, 0.0901, 0.5412], ["H", "2i", 0.3595, 0.8768, 0.2022], ["H", "2i", 0.4902, 0.9515, 0.8706], ["O", "2i", 0.0728, 0.475, 0.7807], ["O", "2i", 0.1051, 0.1053, 0.2594], ["O", "2i", 0.1914, 0.0827, 0.9423], ["O", "2i", 0.2557, 0.9819, 0.4062], ["O", "2i", 0.41, 0.8008, 0.7164], ["O", "2i", 0.4645, 0.4146, 0.3191], ["N", "2i", 0.1454, 0.6532, 0.8257], ["N", "2i", 0.1449, 0.0826, 0.3613], ["N", "2i", 0.2059, 0.2526, 0.0084], ["N", "2i", 0.2113, 0.4322, 0.0803], ["N", "2i", 0.4584, 0.6339, 0.0594], ["S", "2i", 0.3364, 0.6897, 0.7037]], "relaxed_in": "r²SCAN+rVV10", "before_relaxation": {"source": "a measured one from the Crystallography Open Database", "space_group": "P-1", "cell": {"a": 5.47, "b": 11.413, "c": 12.131, "alpha": 80.49, "beta": 79.84, "gamma": 76.9}, "sites": [["C", "2i", 0.0054, 0.4376, 0.166], ["C", "2i", 0.0598, 0.6372, 0.4304], ["C", "2i", 0.0712, 0.1852, 0.4299], ["C", "2i", 0.1226, 0.7155, 0.5935], ["C", "2i", 0.1326, 0.2655, 0.5897], ["C", "2i", 0.1861, 0.6281, 0.5219], ["C", "2i", 0.1976, 0.176, 0.521], ["C", "2i", 0.2668, 0.0012, 0.8644], ["C", "2i", 0.3073, 0.1785, 0.9339], ["C", "2i", 0.3156, 0.3472, 0.0075], ["C", "2i", 0.3745, 0.7106, 0.1329], ["C", "2i", 0.4749, 0.8075, 0.1409], ["H", "2i", 0.1045, 0.6989, 0.875], ["H", "2i", 0.1058, 0.5774, 0.3828], ["H", "2i", 0.1595, 0.9428, 0.8809], ["H", "2i", 0.2196, 0.2601, 0.6503], ["H", "2i", 0.228, 0.6992, 0.1817], ["H", "2i", 0.2607, 0.0405, 0.7883], ["H", "2i", 0.29, 0.491, 0.0729], ["H", "2i", 0.3164, 0.5616, 0.5352], ["H", "2i", 0.3265, 0.1092, 0.5356], ["H", "2i", 0.4016, 0.8609, 0.1934], ["H", "2i", 0.4381, 0.9609, 0.8727], ["O", "2i", 0.0516, 0.4807, 0.7772], ["O", "2i", 0.1376, 0.1089, 0.2594], ["O", "2i", 0.1803, 0.0903, 0.9414], ["O", "2i", 0.2579, 0.9867, 0.4031], ["O", "2i", 0.3769, 0.8013, 0.7167], ["O", "2i", 0.492, 0.4118, 0.3159], ["N", "2i", 0.124, 0.6568, 0.8204], ["N", "2i", 0.1605, 0.0868, 0.3587], ["N", "2i", 0.2016, 0.2558, 0.0087], ["N", "2i", 0.2125, 0.4317, 0.0811], ["N", "2i", 0.4728, 0.6314, 0.0596], ["S", "2i", 0.3117, 0.6907, 0.7046]]}}, "measured": ["Measured at an unlisted temperature: a = 5.470 Å, b = 11.413 Å, c = 12.131 Å, α = 80.49°, β = 79.84° and γ = 76.90° (Acta Crystallographica E, 2003; COD 2202106). The relaxed volume is 6.8% smaller. In the measured cell, the relaxed fractional coordinates put every atom but H within 0.20 Å of its measured place, and every H within 0.34 Å. A measured place of H is often rough, above all where it was found with X-rays, which hardly see H and put it too near the atom that it is bonded to."], "notes_on_the_results": {"notes": ["DFT reaches this structure both by itself and after a learned potential has taken the relaxation's first steps. No distortion of lower symmetry was looked for, except any that an order of spins or orbitals brings, so the crystal may be unstable against one.", "Its volume ends 7% smaller than in the measured structure from which it began. The calculation leaves out thermal and zero-point expansion.", "The strongest bonds, judged by their lengths, form separate C₁₂H₁₁O₆N₅S groups, and the shortest contact between those is H–N at 1.79 Å. Between atoms other than H it is N–N at 2.83 Å.", "No moments survive from a start with parallel spins.", "The band gap is indirect, from the zone-boundary point k = (0, 0.5, 0) to the zone-boundary point k = (0.5, 0.5, 0). The least direct gap lies at a point near k = (−0.32, 0.36, 0.09). Here k is in the reciprocal axes of the conventional cell."]}, "run_times": {"relaxation_and_ground_state": ["The learned potential PET-MAD, first guess at the structure, which DFT may not use (70 atoms): 57 s on 4 vCPUs (AMD EPYC).", "r²SCAN+rVV10 single point, 2 runs (70 atoms, 16 k-points, spin-polarised): 25 to 36 s each on 16 vCPUs (Intel Xeon).", "r²SCAN+rVV10 relaxation, 4 runs (70 atoms): from 45 s (72 k-points, 2 steps) to 97 s (16 k-points, 15 steps) on 16 vCPUs (Intel Xeon), summing to 4.0 min.", "r²SCAN+rVV10 single point with band energies, 3 runs (70 atoms, 16 k-points): from 25 s (bands at 30 k-points) to 59 s (bands at 81 k-points) on 16 vCPUs (Intel Xeon), summing to 2.3 min.", "Together these used 2.0 vCPU-hours."]}}